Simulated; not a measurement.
{"formula": "Ni", "space_group": "Fm-3m", "property": "Bader charges", "method": {"name": "r²SCAN, with Bader's analysis of the density", "program": "our DFT code", "known_error": "In our tests on over 100 crystals, our DFT code's and VASP's mean charges of an element differed by 0.01 e in the median, and by about 0.3 e at most, in perchlorates, where our DFT code's match a calculation with all the electrons."}, "notes": ["A Bader charge is not an oxidation state: in a salt it's usually smaller, and in an alloy it also counts how the atoms share the space.", "Our own script averages the atoms' charges, and gives any maximum of the density on a bond between two like atoms of a non-metal or metalloid to those atoms.", "Electrons between the atoms, as in an electride, count as an atom's unless the density has a maximum there.", "The remaining notes are on the crystal's structure and ground state.", "r²SCAN can give a metal moments that are too large, or that the real one lacks, and can choose the wrong order."], "caution": "The crystal's structure or ground state is in some doubt; see the notes after the results.", "values": {"mean_charges_e": {"Ni": 0.0}, "mean_basin_volumes_Å3": {"Ni": 10.5}}, "structure": {"cell": {"a": 3.478}, "sites": [["Ni", "4a", 0, 0, 0]], "relaxed_in": "r²SCAN", "starting_structure": "a measured one from the Crystallography Open Database"}, "ground_state": {"method": "r²SCAN", "program": "our DFT code", "energy_above_hull_meV_per_atom": 0, "magnetic_order": "ferromagnetic"}, "notes_on_the_results": {"notes": ["The remaining notes are on the crystal's structure and ground state.", "Only estimates put some other structures of this formula higher, so one may still be lower. They rest partly on a stored DFT result in our DFT code's r²SCAN, and partly on a structure that a learned potential relaxed, and DFT didn't."]}, "run_times": {"this_property": ["Our DFT code, r²SCAN single point with Bader charges (1 atom, 27×27×27 k-mesh, spin-polarised): 7 s on 4 vCPUs (AMD EPYC)."]}}